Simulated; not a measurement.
{"formula": "W7MoSe16", "space_group": "P-6m2", "property": "point defect", "of": {"defect": "W vacancy", "site": ["W", "1a", 0, 0, 0]}, "method": {"name": "HSE06 supercell at one k-point, with the atoms held where r²SCAN+rVV10 left them after a search in PBEsol, and corrected for its size, with a higher spin's energy counted from its closed shell's by a second code", "program": "VASP 6.6.1, with our DFT code for the band gap and the permittivities, our DFT code for the energy of a higher spin against its closed shell, and pydefect 0.10.1 for the correction", "known_error": "This sort of defect wasn't checked systematically, but donors' levels deeper than 0.1 eV were 0.3 eV from measured ones on average, and anion vacancies' 0.5 eV. None of those checks against measurement had a state whose energy was counted from its closed shell's by a second code, as one is here."}, "notes": ["Charges from +2 to −4 were calculated, in a supercell of 72 atoms whose images lie 11.4 Å apart. There, at one mean-value k-point, away from Γ, VASP relaxed 43 defect structures with PBEsol, and then, with r²SCAN+rVV10, the best at each charge that the defect held. A relaxation stops, often at its first step in the second functional, once it is predicted to gain under 4 meV more in the first or 8 meV in the second, and that gain is counted. One that runs out of steps may have up to 50 meV left. The size correction (after Kumagai and Oba) uses a static permittivity of 6.4 to 14.8 by axis. Of three sites it is on the one that is lowest at a charge of −4, by 0.06 and 0.12 eV in PBEsol. Its other charges were started only there, and on another site its levels may differ."], "caution": "Some of these results are doubtful; see the notes after them.", "values": {"host_band_gap_eV": 1.48, "stable_charges": [1, 0, -1, -2], "transition_levels": [{"charges": "+1/0", "above_valence_band_eV": 0.01, "below_conduction_band_eV": 1.47}, {"charges": "0/-1", "above_valence_band_eV": 0.52, "below_conduction_band_eV": 0.96}, {"charges": "-1/-2", "above_valence_band_eV": 1.08, "below_conduction_band_eV": 0.4}]}, "structure": {"cell": {"a": 6.602, "c": 13.143}, "sites": [["W", "1a", 0, 0, 0], ["W", "3j", 0.5, 0.5, 0], ["W", "3k", 0.8327, 0.1673, 0.5], ["Mo", "1d", "1/3", "2/3", 0.5], ["Se", "2g", 0, 0, 0.3737], ["Se", "2h", "1/3", "2/3", 0.1267], ["Se", "6n", 0.5001, 0.4999, 0.3734], ["Se", "6n", 0.8333, 0.1667, 0.1267]], "relaxed_in": "r²SCAN+rVV10", "starting_structure": "an ordered model of a disordered alloy, made by putting other elements into a structure from the Materials Project or the Crystallography Open Database and relaxing it with the learned potential PET-OMat"}, "ground_state": {"method": "r²SCAN+rVV10", "program": "our DFT code", "energy_above_hull_meV_per_atom": 0, "magnetic_order": "none"}, "notes_on_the_results": {"notes": ["VASP then ran HSE06 on seven of the defect's structures and on the perfect cell, with the atoms held. Those are the states that were stable in r²SCAN or might become so, and the hybrid hasn't tested any other charge. The valence-band top is the perfect cell's highest level, moved by r²SCAN's step from its k-point to the true top, and the gap of 1.5 eV is HSE06's by our DFT code. These values leave out spin–orbit coupling, which narrows the ground state's gap by 0.07 eV.", "A hybrid can put a charge's structures and spins in another order than r²SCAN+rVV10 does, and tends to favour bonds between anions. So any other one that r²SCAN+rVV10 had relaxed was to be repeated too, if by r²SCAN+rVV10's differences of energy it would come within 0.2 eV of being stable in HSE06, or within 0.8 eV where it has more such bonds than r²SCAN+rVV10's choice. That added eight runs, at a charge of +1, 0, −1, −2 and −3, but none of them changes the stable states.", "As the Fermi level rises through the gap, the defect's charge goes from +1 to 0, then −1, then −2. (+1/0) lies 0.01 eV above the valence-band top and 1.47 eV below the conduction-band bottom. (0/−1) lies 0.52 eV above the valence-band top and 0.96 eV below the conduction-band bottom. (−1/−2) lies 1.08 eV above the valence-band top and 0.40 eV below the conduction-band bottom.", "Counting from the valence-band top, the study from r²SCAN+rVV10's energies, in the same gap, has (0/−1) at 0.50 eV; (−1/−2) at 0.97 eV; (−2/−3) at 1.47 eV.", "At a charge of −2, with two unpaired electrons and 69% of the atoms' spin on five W, its 6 nearest Se (at first 2.53 Å away) move by under 0.05 Å on average. At a charge of −1, with one unpaired electron and 46% of the atoms' spin on two W, its 6 nearest Se (at first 2.53 Å away) move by up to 0.1 Å outwards and 0.2 Å inwards. At a charge of 0, its 6 nearest Se (at first 2.53 Å away) move by under 0.05 Å on average. At a charge of +1, with three unpaired electrons and 81% of the atoms' spin on six Se and two W, its 6 nearest Se (at first 2.53 Å away) move about 0.05 Å inwards.", "Where a closed shell's last filled and first empty orbitals lay close in energy and were at least partly localised, our DFT code relaxed it in r²SCAN+rVV10 both without spin and as a triplet. For the charge of +2, where they lay 0.06 eV apart, the triplet was then relaxed in VASP too, and there it lies 0.41 eV lower than the closed shell once the spread carriers have moved with the band edges (0.03 eV lower before), and so takes its place. The same test on that triplet gave a quintet, which puts a hole into the valence band, and so isn't counted as a state of the defect; its total energy is 0.08 eV higher than the triplet's. With the true, wider gap the defect might hold such a quintet, so the spin at +2 is unsure in r²SCAN+rVV10. For the charge of 0, where they lay 0.41 eV apart, the triplet was then relaxed in VASP too, and there it lies 0.03 eV higher than the closed shell. So the spin at 0 is unsure in r²SCAN+rVV10. For the charge of −2, where they lay 0.36 eV apart, the triplet was then relaxed in VASP too, and there it lies 0.05 eV higher than the closed shell. So the spin at −2 is unsure in r²SCAN+rVV10. Our DFT code then ran HSE06 on both spins, each held at its own structure in r²SCAN+rVV10. The higher spin's energy is VASP's for the closed shell plus our DFT code's difference, and its atoms' spins are our DFT code's, by Hirshfeld's partition. In HSE06 the triplet at +2 is 0.12 eV lower than the closed shell, and takes its place. That is too near for HSE06 to settle the spin. In HSE06 the quintet at +2 puts a carrier into a band. At the triplet's structure instead, the quintet puts a carrier into a band. In HSE06 the triplet at 0 is 0.01 eV higher than the closed shell. That is too near for HSE06 to settle the spin. In HSE06 the triplet at −2 is 0.02 eV lower than the closed shell, and takes its place. That is too near for HSE06 to settle the spin. No state with opposed spins and no net moment was sought.", "At a charge of −2 or above, the vacancy's holes can bond the anions around it in many ways. So further starting structures brought those anions together, or moved one towards the empty site. The most promising new structures, if any, were also relaxed in r²SCAN+rVV10, and count where it finds them clearly lower. A still lower one isn't ruled out. Not every starting structure settled in the search for a distortion that traps a hole at a charge of −2, so a lower state at a charge of −1 may have been missed.", "Each charge's spin was chosen at a k-point that splits degenerate levels, and in PBEsol unless another came close there or a triplet was run as above, so a higher one may be the true one.", "The level (+1/0) lies so near the valence-band top that the charge +1 may not be stable.", "The remaining notes are on the crystal's structure and ground state.", "At its size, the gap in r²SCAN+rVV10 is typically 20 to 40% too narrow, by our tests, and can be under half the real one."]}, "run_times": {"this_property": ["Our DFT code, r²SCAN single point, 2 runs (24 atoms): 18 s (32 k-points) and 41 s (108 k-points) on 4 vCPUs (AMD EPYC 9R45).", "Our DFT code, r²SCAN single point with band energies (24 atoms, 32 k-points, bands at 40 k-points): 27 s on 16 vCPUs (AMD EPYC).", "Our DFT code, r²SCAN single point with band energies, 3 runs (24 atoms): from 33 s (32 k-points, bands at 8 k-points) to 36 s (75 k-points, bands at 4 k-points) on 4 vCPUs (AMD EPYC), summing to 1.7 min.", "Our DFT code, HSE06 single point with band energies (24 atoms, 32 k-points, bands at 2 k-points): 2.4 min on 32 vCPUs (AMD EPYC).", "Our DFT code, r²SCAN DFPT Γ-point phonons, permittivity and Born charges with their ground state (24 atoms, 75 k-points, further k-points of its own for the field's response): 4.9 min on 16 vCPUs (AMD EPYC).", "pydefect, finite-size charge corrections, 73 runs: 2 to 7 s each on 4 vCPUs, summing to 3.2 min.", "Our DFT code, r²SCAN+rVV10 relaxation of a supercell's atoms, to compare its spins, 8 runs (71 atoms, 1 k-point): from 1.9 min (2 steps) to 10 min (spin-polarised, 3 steps) on 4 vCPUs (Intel Xeon), summing to 52 min.", "Our DFT code, HSE06 single point of a supercell, to compare its spins, 8 runs (71 atoms, 1 k-point): from 3.2 min to 8.8 min (spin-polarised) on 4 vCPUs (Intel Xeon), summing to 49 min.", "Its runs, timed or not, include those on the perfect crystal, and the semilocal search for the defect's structures."]}}